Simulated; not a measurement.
{"formula": "Cu3NbTe4", "space_group": "P-43m", "property": "band gap", "method": {"name": "HSE06, without phonons or spin–orbit coupling, but for the values that name the coupling", "program": "dft", "known_error": "In our tests on nine compounds of Cu with an early transition metal, HSE06 was usually too wide, by 0.3 eV on average, and in two such oxides of Ag it was within 0.25."}, "notes": ["HSE06's band edges were sought on its k-mesh, at points where the ground state's bands lie at or near their edges, and where its own levels pointed to a narrower gap. So a place that symmetry doesn't fix is usually taken from those bands, and is only rough.", "The change that spin–orbit coupling makes to the gap is from HSE06 made self-consistent with it.", "Coordinates of k are in the reciprocal axes of the conventional cell."], "values": {"band_gap_eV": 1.52, "gap_type": "indirect", "valence_top_at": "R", "conduction_bottom_at": "X", "least_direct_gap_eV": 2.01, "least_direct_gap_at": "near k = (0.5, 0.5, 0.17)", "band_gap_with_spin_orbit_eV": 1.4, "least_direct_gap_with_spin_orbit_eV": 2.0}, "structure": {"cell": {"a": 5.905}, "sites": [["Cu", "3c", 0, 0.5, 0.5], ["Nb", "1b", 0.5, 0.5, 0.5], ["Te", "4e", 0.2407, 0.2407, 0.2407]], "relaxed_in": "r²SCAN+rVV10", "starting_structure": "a calculated one from the Materials Project"}, "ground_state": {"method": "r²SCAN+rVV10", "program": "dft", "energy_above_hull_meV_per_atom": 0, "band_gap_eV": 1.07, "band_gap_with_spin_orbit_eV": 0.99, "magnetic_order": "none"}, "run_times": {"this_property": ["HSE06 single point with band energies, 2 runs (8 atoms): 16 s (3×3×3 k-mesh, bands at 3 k-points) and 2.4 min (5×5×5 k-mesh, bands at 5 k-points) on 16 vCPUs (AMD EPYC).", "HSE06+SOC single point with band energies (8 atoms, 3×3×3 k-mesh, bands at 3 k-points): 3.3 min on 16 vCPUs (AMD EPYC).", "Together these used 95 vCPU-minutes."]}}